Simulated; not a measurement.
{"formula": "Na2NdBiS4", "space_group": "P2/m", "property": "refractive index and optical absorption", "method": {"name": "r²SCAN by independent particles, moved to HSE06's gap, without excitons, local fields, phonons or spin–orbit coupling", "program": "Our DFT code (and our DFT code for the ground state's spin–orbit coupling)", "known_error": "We have no test with 4f electrons held in the core, and in our tests on 54 other crystals with direct gaps over 1.2 eV, it missed the refractive index measured below the gap by 3% on average."}, "notes": ["If p, d or f levels of Bi form a band edge, spin–orbit coupling mixes them, which can shrink the spread between polarisations. The 4f electrons of Nd are held in the core, so every transition from or to them is missing, and the real crystal can absorb light below these onsets.", "The onsets share the error of HSE06's gap. In our tests on 56 compounds of Tl, Pb or Bi, HSE06 without spin–orbit coupling missed the measured gap by 0.5 eV on average, and was usually too wide.", "Coordinates of k are in the reciprocal axes of the conventional cell.", "The remaining notes are on the crystal's structure and ground state.", "Nd is calculated as trivalent, with its 4f electrons held in the core, so their moment and levels are left out. Its PAW file is pslibrary's, regenerated with an added f projector that was set by agreement with VASP.", "Without spin–orbit coupling, the gap in r²SCAN of a compound of Pb, Bi or Po can be far wider than the real one, as it is in PbTe and Bi₂Te₃.", "With spin–orbit coupling a gap in r²SCAN is usually too narrow, so it needn't be nearer the real one than the gap without."], "values": {"refractive_index_at_long_wavelengths": 2.54, "electronic_permittivity": 6.47, "refractive_index_at_589_nm": 2.75, "refractive_index_at_589_nm_by_polarisation": {"nearly perpendicular to the ab plane": 2.59, "at 4° from a": 2.81, "along b": 2.85}, "birefringence_at_long_wavelengths": 0.189, "birefringence_at_589_nm": 0.259, "abbe_number": 9.3, "onset_of_direct_absorption_at_1_per_μm_eV": 3.01, "onset_above_band_gap_eV": 0.4, "onset_of_direct_absorption_at_10_per_μm_eV": 3.62, "direct_absorption_at_589_nm_per_μm": 0, "efficiency_of_an_ideal_solar_cell_0.5_μm_thick_by_direct_absorption_percent": 4.2}, "structure": {"cell": {"a": 7.087, "b": 4.086, "c": 7.086, "beta": 109.43}, "sites": [["Na", "1a", 0, 0, 0], ["Na", "1e", 0.5, 0.5, 0], ["Nd", "1f", 0, 0.5, 0.5], ["Bi", "1g", 0.5, 0, 0.5], ["S", "2m", 0.2468, 0, 0.7361], ["S", "2n", 0.255, 0.5, 0.2623]], "relaxed_in": "r²SCAN", "starting_structure": "a calculated one from the Alexandria database"}, "ground_state": {"method": "r²SCAN", "program": "Our DFT code, and our DFT code for spin–orbit coupling", "energy_above_hull_meV_per_atom": 0, "magnetic_order_without_4f_moments": "none"}, "notes_on_the_results": {"notes": ["Every transition is moved up by 0.33 eV, which makes the least direct gap 2.85 eV, as in HSE06. The band gap in HSE06 is 2.61 eV, and without phonons nothing is absorbed between the two.", "The transition across r²SCAN's least direct gap, at the zone-boundary point k = (0.5, 0, 0), is allowed: its Kane energy 2|p|²/m is 1.26 eV, as a mean over polarisations.", "Some polarisation reaches 1 per μm at 2.87 eV, and at 3.27 eV all of them do, a spread of 0.40 eV. The first polarisation lies nearly perpendicular to the bc plane and the last along b, 90° apart.", "Up to 10 eV, the mean ε₂, smoothed by 0.1 eV, has peaks of 14 at 4.7 eV and 3.5 at 9.2 eV.", "The mean indices, the absorption, its onsets and the efficiency are from n and k averaged over the three principal polarisations, whose permittivities are the eigenvalues of the complex tensor. The electronic permittivity is the mean of those eigenvalues in the static limit, and so needn't be the mean index squared.", "Sunlight (AM1.5G) offers 5.0 mA/cm² above the band gap of 2.61 eV, of which a film 500 nm thick on a mirror, with no reflection at its front, absorbs 2.0 by direct transitions. With only the radiative loss of a perfect absorber with that gap, a film's efficiency would be 4.2%.", "Spin–orbit coupling, which is left out, narrows the least direct gap by an estimated 0.49 eV, and may move the onsets by as much. The Abbe number would be lower, with the edge so near to blue light. A solar cell's efficiency could be far from this one. That estimate is from r²SCAN's gaps with and without the coupling, in our DFT code.", "The remaining notes are on the crystal's structure and ground state.", "The earlier builds can't add it with PAW files that hold 4f electrons in the core. The two runs' gaps are 1.82 eV with the coupling and 2.31 eV without it, and the gap that is given adds that change to the ground state's own."]}, "run_times": {"this_property": ["Our DFT code, HSE06 single point with band energies (8 atoms, 54 k-points, bands at 7 k-points): 2.0 min on 16 vCPUs (Intel Xeon).", "Our DFT code, r²SCAN single point with independent-particle optics (8 atoms, 96 k-points, 24-point k-mesh for the optics, 76 bands, k·p interpolation between the k-points): 57 s on 4 vCPUs (Intel Xeon).", "Our DFT code, r²SCAN single point with independent-particle optics (8 atoms, 96 k-points, 1 k-point for the optics, 22 empty bands): 14 s on 4 vCPUs (Intel Xeon).", "Together these used 37 vCPU-minutes."]}}